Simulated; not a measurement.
{"formula": "SrSi7P10", "space_group": "P1", "property": "point defect", "of": {"defect": "interstitial H"}, "method": {"name": "HSE06 supercell at one k-point, with the atoms held where r²SCAN left them after a search in PBEsol, and corrected for its size", "program": "VASP 6.6.1, with our DFT code for the band gap and the permittivities, and pydefect 0.10.1 for the correction", "known_error": "Hydrogen's levels were 0.09 eV from measured ones on average in eight semiconductors."}, "notes": ["Charges from +1 to −1 were calculated, in a supercell of 54 atoms whose images lie 9.5 Å apart. There, at one mean-value k-point, away from Γ, VASP relaxed eleven defect structures with PBEsol, and then, with r²SCAN, the best at each charge that the defect held. A relaxation stops, often at its first step in the second functional, once it is predicted to gain under 4 meV more in the first or 8 meV in the second, and that gain is counted. One that runs out of steps may have up to 50 meV left. The size correction (after Kumagai and Oba) uses a static permittivity of 14.8 to 19.0 by axis.", "Only its likeliest places were calculated, so a lower one may have been missed. Only the nearest neighbours are listed, so longer bonds may be left out.", "A shallow level's depth isn't the hybrid's own, since the model takes its mass and permittivity from the study in r²SCAN."], "caution": "Some of these results are doubtful; see the notes after them.", "values": {"host_band_gap_eV": 1.36, "stable_charges": [1, 0], "transition_levels": [{"charges": "+1/0", "above_valence_band_eV": 1.34, "below_conduction_band_eV": 0.02, "kind": "shallow donor"}]}, "structure": {"cell": {"a": 6.185, "b": 8.095, "c": 8.193, "alpha": 106.77, "beta": 99.14, "gamma": 105.19}, "sites": [["Sr", "1a", -0.0001, 0.0031, 0.0009], ["Si", "1a", 0.0431, 0.8233, 0.4481], ["Si", "1a", 0.2342, 0.5837, 0.0865], ["Si", "1a", 0.4197, 0.2963, 0.7406], ["Si", "1a", 0.4875, 0.6384, 0.5226], ["Si", "1a", 0.5702, 0.0096, 0.363], ["Si", "1a", 0.6662, 0.3803, 0.1713], ["Si", "1a", 0.9501, 0.4617, 0.6196], ["P", "1a", 0.1027, 0.3513, 0.8182], ["P", "1a", 0.2136, 0.7252, 0.6468], ["P", "1a", 0.28, 0.092, 0.4569], ["P", "1a", 0.3508, 0.4269, 0.2509], ["P", "1a", 0.443, 0.8462, 0.081], ["P", "1a", 0.5452, 0.1608, 0.9139], ["P", "1a", 0.6722, 0.5546, 0.7285], ["P", "1a", 0.7579, 0.9046, 0.5586], ["P", "1a", 0.8392, 0.2518, 0.3473], ["P", "1a", 0.9161, 0.6389, 0.1644]], "relaxed_in": "r²SCAN", "starting_structure": "a calculated one from the Open Quantum Materials Database"}, "ground_state": {"method": "r²SCAN", "program": "our DFT code", "energy_above_hull_meV_per_atom": 0, "magnetic_order": "none"}, "notes_on_the_results": {"notes": ["VASP then ran HSE06 on three of the defect's structures and on the perfect cell, with the atoms held. Those are the states that were stable in r²SCAN or might become so, and the hybrid hasn't tested any other charge. The valence-band top is the perfect cell's highest level, moved by r²SCAN's step from its k-point to the true top, and the gap of 1.4 eV is HSE06's by our DFT code.", "As the Fermi level rises through the gap, the defect's charge goes from +1 to 0. (+1/0) is shallow: no deeper state of its electron was found, and a hydrogen-like model with a calculated band mass of 0.38 free-electron masses binds it by roughly 0.019 eV. No negative state was found to be stable in the gap (though −1 misses by only 0.02 eV).", "Counting from the valence-band top, the study from r²SCAN's energies, in the same gap, has (+1/0) shallow, about 0.019 eV from the conduction-band bottom by a hydrogen-like model.", "At a charge of +1, it has 1 P at 1.40 Å.", "In HSE06 some of the charge is in a band at a charge of 0, so that state is left out.", "These further numbers aren't settled. A state at a charge of 0 isn't counted, since some of the charge is in a band. If it is counted, then by HSE06's own states, at +1, 0 and −1, (+1/0) lies 0.05 eV inside the conduction band. The energy of so spread an electron depends on the cell. At its one k-point, the perfect crystal's lowest empty level lies 0.36 eV above the conduction-band bottom, and the electron gains up to 0.12 eV by exchange with itself.", "The remaining notes are on the crystal's structure and ground state.", "At its size, the gap in r²SCAN is typically 20 to 40% too narrow, by our tests, and can be under half the real one."]}, "run_times": {"this_property": ["Our DFT code, r²SCAN single point (18 atoms, 36 k-points): 31 s on 4 vCPUs (AMD EPYC).", "Our DFT code, HSE06 single point with band energies (18 atoms, 45 k-points, bands at 5 k-points): 3.4 min on 32 vCPUs (AMD EPYC).", "Our DFT code, r²SCAN single point with band energies (18 atoms, 60 k-points, bands at 4 k-points): 13 s on 16 vCPUs (AMD EPYC).", "Our DFT code, r²SCAN DFPT Γ-point phonons, permittivity and Born charges with their ground state (18 atoms, 80 k-points, further k-points of its own for the field's response): 3.3 min on 16 vCPUs (AMD EPYC).", "pydefect, finite-size charge corrections, 13 runs: 2 to 3 s each on 4 vCPUs, summing to 29 s.", "Its runs, timed or not, include those on the perfect crystal, and the semilocal search for the defect's structures."]}}